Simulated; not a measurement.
{"formula": "Mn8O13F3", "space_group": "P1", "property": "band gap", "method": {"name": "HSE06, without phonons or spin–orbit coupling", "program": "dft", "known_error": "In our tests on 44 magnetic insulators of 3d metals, HSE06 missed the measured gap, mostly an edge of absorption, by 0.7 eV on average, and was usually too wide."}, "notes": ["The least direct gap is taken within one spin.", "HSE06's band edges were sought on its k-mesh, at points where the ground state's bands lie at or near their edges, and where its own levels pointed to a narrower gap. So a place that symmetry doesn't fix is usually taken from those bands, and is only rough.", "HSE06 can hold up moments and open a false gap in a compound that is really a metal, as many with one d electron or a mixed valence are.", "Coordinates of k are in the reciprocal axes of the conventional cell.", "The remaining notes are on the crystal's structure and ground state.", "r²SCAN+U can choose the wrong magnetic order, or give one to a crystal that really has none."], "caution": "The crystal's structure or ground state is in some doubt; see the notes after the results.", "structure": {"cell": {"a": 4.885, "b": 6.951, "c": 7.07, "alpha": 101.63, "beta": 90.64, "gamma": 90.43}, "sites": [["Mn", "1a", 0, 0, 0], ["Mn", "1a", -0.0001, 0.4811, 0.5156], ["Mn", "1a", 0.4652, 0.3441, 0.1473], ["Mn", "1a", 0.4831, 0.323, 0.6676], ["Mn", "1a", 0.4987, 0.8235, 0.6609], ["Mn", "1a", 0.5192, 0.8469, 0.1482], ["Mn", "1a", 0.9654, 0.4767, 0.0126], ["Mn", "1a", 0.9788, 0.9802, 0.5117], ["O", "1a", 0.1444, 0.4703, 0.2576], ["O", "1a", 0.154, 0.2299, 0.5203], ["O", "1a", 0.1703, 0.9612, 0.7435], ["O", "1a", 0.285, 0.3479, 0.9215], ["O", "1a", 0.3198, 0.5726, 0.6378], ["O", "1a", 0.3301, 0.0856, 0.1398], ["O", "1a", 0.648, 0.5893, 0.1396], ["O", "1a", 0.6642, 0.0716, 0.6329], ["O", "1a", 0.6759, 0.8552, 0.9155], ["O", "1a", 0.7859, 0.2493, 0.0194], ["O", "1a", 0.8159, 0.4664, 0.7528], ["O", "1a", 0.8224, 0.7282, 0.5188], ["O", "1a", 0.8316, 0.9702, 0.2545], ["F", "1a", 0.175, 0.7243, 0.019], ["F", "1a", 0.3108, 0.8485, 0.3892], ["F", "1a", 0.6637, 0.3505, 0.3932]], "relaxed_in": "r²SCAN+U (U = 1.7 eV on Mn)", "starting_structure": "a calculated one from the Materials Project"}, "values": {"band_gap_eV": 0.99, "gap_type": "indirect", "valence_top_at": "near k = (0.21, −0.57, 0.4)", "conduction_bottom_at": "Γ", "least_direct_gap_eV": 1.22, "least_direct_gap_at": "Γ", "sizes_of_the_largest_moments_within_atomic_spheres_μB": {"Mn": 3.34}}, "ground_state": {"method": "r²SCAN+U", "program": "dft", "energy_above_hull_meV_per_atom": 60, "band_gap_eV": 0.0, "magnetic_order": "ferromagnetic", "kind_of_order_is_decided_in_this_method": false}, "notes_on_the_results": {"notes": ["Both edges belong to the majority spin.", "The structure was relaxed as a metal's, since r²SCAN+U leaves it no gap.", "The remaining notes are on the crystal's structure and ground state.", "The crystal comes out as a metal with its U, which suits insulators: a U favours moments, and an order of charges or orbitals that would open a gap can be missed."]}, "run_times": {"this_property": ["HSE06 single point with band energies, 3 runs (24 atoms, 64 k-points, spin-polarised): from 1.9 min to 2.1 min (both of those: bands at 3 k-points) on 16 vCPUs (AMD EPYC), summing to 6.0 min.", "PBEsol+U single point, 6 runs (24 atoms, 12 k-points, spin-polarised): 26 to 36 s each on 4 vCPUs (Intel Xeon), summing to 3.4 min.", "PBEsol+U search for the lowest filling of the orbitals (24 atoms, 12 k-points, spin-polarised, light settings): 75 s on 4 vCPUs (Intel Xeon).", "Together these used 1.9 vCPU-hours."]}}